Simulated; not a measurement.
{"formula": "Pt3Ag", "space_group": "Cmmm", "property": "plasma frequency and Fermi velocity", "method": {"name": "r²SCAN", "program": "The DFT code and BoltzTraP2 26.3.1", "known_error": "In our tests on 28 metals, its plasma frequencies missed the measured ones by 13% in the median and were mostly too high, most of all in the magnets Fe and FeSn, at 1.7 and 2.6 times the measured."}, "notes": ["BoltzTraP2 interpolated the bands from 3513 irreducible k-points. The sums over the Fermi surface are at 300 K, without spin–orbit coupling. The plasma frequency is Drude's, unscreened. All electrons are taken to have one mean free path λ, which isn't calculated. Correlations that make electrons heavier are left out."], "values": {"plasma_frequency_eV": 7.09, "rms_fermi_velocity_1e5_m_per_s": 6.1, "resistivity_times_mean_free_path_1e-16_ohm_m2": 6.45, "lowest_plasma_frequency_eV": 6.51, "highest_plasma_frequency_eV": 7.86, "resistivity_times_mean_free_path_along_best_axis_1e-16_ohm_m2": 5.45, "resistivity_times_mean_free_path_along_worst_axis_1e-16_ohm_m2": 7.69}, "structure": {"cell": {"a": 5.592, "b": 8.068, "c": 2.766}, "sites": [["Pt", "2a", 0, 0, 0], ["Pt", "4f", 0.25, 0.25, 0.5], ["Ag", "2b", 0.5, 0, 0]], "relaxed_in": "r²SCAN", "starting_structure": "a calculated one from the Alexandria database"}, "ground_state": {"method": "r²SCAN", "program": "dft", "energy_above_hull_meV_per_atom": 6, "magnetic_order": "none"}, "notes_on_the_results": {"notes": ["The plasma frequency is 7.86 eV along c, 6.83 along a and 6.51 along b, with a root mean square of 7.09. On their own k-mesh, these sums have 0.81 states per eV and atom at the Fermi level.", "The resistivity times λ is 5.45 × 10⁻¹⁶ Ω m² along c, 6.57 along a and 7.69 along b, with a harmonic mean of 6.45."]}, "run_times": {"this_property": ["r²SCAN single point with band energies, 5 runs (4 atoms, 686 k-points): from 20 s (bands at 198 k-points) to 26 s (bands at 320 k-points) on 4 vCPUs (Intel Xeon), summing to 1.9 min.", "r²SCAN single point with band energies, 4 runs (4 atoms, 686 k-points): from 8 s to 14 s (both of those: bands at 1,171 k-points) on 16 vCPUs (Intel Xeon), summing to 48 s.", "BoltzTraP2, band interpolation and Boltzmann transport, 3 runs (4 atoms, 8 bands): from 11 s (198 irreducible k-points) to 17 s (1,284 irreducible k-points) on 4 vCPUs (AMD EPYC), summing to 43 s.", "BoltzTraP2, band interpolation and Boltzmann transport (4 atoms, 8 bands, 3,513 irreducible k-points): 51 s on 32 vCPUs (AMD EPYC).", "Together these used 51 vCPU-minutes."]}}